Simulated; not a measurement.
{"formula": "Ru", "space_group": "P6_3/mmc", "property": "lattice thermal conductivity", "of": {"temperature_K": 300}, "method": {"name": "the phonons' Boltzmann equation with three-phonon, four-phonon and isotope scattering but none by electrons, and wave-like tunnelling between branches, on forces from r²SCAN", "program": "The DFT code, phono3py 4.13 and FourPhonon 1.3, with our own scripts for the force constants", "known_error": "In our test on six metals, against the lattice's part in published calculations that have the electrons' scattering, three came within 15% and three were about 2 to 4 times too high, and four carbides and nitrides that we checked for their high values were 4 to 9 times too high."}, "notes": ["The conductivity is a mean over directions, for the perfect lattice as it is at 0 K, whether or not that survives to this temperature.", "The force constants were fitted to the forces in 76 randomly displaced supercells.", "In r²SCAN the crystal has no gap, or one of under 0.1 eV. Heat that electrons carry, which is most of a good metal's, is left out, and so is their scattering of phonons. In our test, InAs, InSb and black phosphorus, whose calculated gaps are under 0.1 eV, came within 13% of their measured conductivities. Cu, TiC and θ-TaN came within 15% of the lattice's part in published calculations that have that scattering, but W was 4 times as high. Al was about 2 to 3.5 times as high as published even without it.", "The strongest bonds set the cubic forces' share, which says little of a loosely held atom.", "The carriers' medians are weighted by the heat that each mode carries, and that of the free path needn't be the product of the other two. These medians follow whichever modes still carry the heat, so more scattering can raise them.", "Branches are counted from the lowest at each wavevector.", "The phonons' mesh has 10,625 wavevectors, and a listed mode's share of the heat is that of all its equivalent wavevectors together. The modes nearest Γ also stand for the longer waves that the mesh misses, so their shares, and those of the lowest frequencies, depend on the mesh.", "The grains' walls are taken to scatter every phonon.", "The heat capacity and the diffusivity too are the vibrations' alone.", "The supercells' electrons are smeared by 0.2 eV, which weakens any anomaly that comes from the Fermi surface.", "Wavevectors q are in the reciprocal axes of the conventional cell."], "caution": "Some of these results are doubtful; see the notes after them.", "values": {"conductivity_W_per_m_K": 57, "conductivity_by_axis_W_per_m_K": {"a": 47, "b": 47, "c": 77}, "isotopically_pure_conductivity_W_per_m_K": 110, "conductivity_in_100_nm_grains_W_per_m_K": 35, "lattice_thermal_diffusivity_mm2_per_s": 20, "isochoric_heat_capacity_MJ_per_m3_K": 2.84, "heat_carriers": {"median_free_path_nm": 51, "median_speed_km_per_s": 2.7, "median_lifetime_ps": 18, "percent_of_heat_capacity_that_carries_half_the_heat": 9.2}, "frequency_below_which_heat_is_carried_cm-1": {"50%": 161, "90%": 216}, "percent_of_heat_by_frequency_cm-1": {"0 to 50": 4, "50 to 75": 3, "75 to 100": 3, "100 to 125": 8, "125 to 150": 21, "150 to 175": 23, "175 to 200": 20, "200 to 225": 12, "225 to 250": 6, "over 250": 1}, "percent_of_heat_by_branch": {"1": 15, "2": 28, "3": 36, "4": 9, "5": 10, "6": 2}, "modes_that_carry_the_most_heat": [{"branch": 3, "at": "q = (1/25, 0, 0)", "equivalent_wavevectors": 6, "frequency_cm-1": 40, "speed_km_per_s": 6.9, "lifetime_ps": 64, "percent_of_heat": 0.9}, {"branch": 3, "at": "q = (2/25, 1/25, 2/17)", "equivalent_wavevectors": 24, "frequency_cm-1": 117, "speed_km_per_s": 6.1, "lifetime_ps": 31, "percent_of_heat": 0.8}, {"branch": 3, "at": "q = (3/25, 1/25, 1/17)", "equivalent_wavevectors": 24, "frequency_cm-1": 136, "speed_km_per_s": 5.5, "lifetime_ps": 36, "percent_of_heat": 0.8}, {"branch": 3, "at": "q = (1/25, 0, 1/17)", "equivalent_wavevectors": 12, "frequency_cm-1": 50, "speed_km_per_s": 6.8, "lifetime_ps": 36, "percent_of_heat": 0.8}, {"branch": 3, "at": "q = (2/25, 1/25, 3/17)", "equivalent_wavevectors": 24, "frequency_cm-1": 134, "speed_km_per_s": 5.9, "lifetime_ps": 30, "percent_of_heat": 0.8}, {"branch": 3, "at": "q = (1/25, 0, 4/17)", "equivalent_wavevectors": 12, "frequency_cm-1": 133, "speed_km_per_s": 6.1, "lifetime_ps": 55, "percent_of_heat": 0.7}, {"branch": 3, "at": "q = (3/25, 1/25, 2/17)", "equivalent_wavevectors": 24, "frequency_cm-1": 145, "speed_km_per_s": 5.5, "lifetime_ps": 30, "percent_of_heat": 0.7}, {"branch": 3, "at": "q = (3/25, 1/25, 3/17)", "equivalent_wavevectors": 24, "frequency_cm-1": 158, "speed_km_per_s": 5.4, "lifetime_ps": 27, "percent_of_heat": 0.6}], "heat_capacity_weighted_anharmonic_linewidth_percent_of_frequency": 0.17, "cubic_forces_at_classical_thermal_displacements_percent_of_harmonic": 12, "four_phonon_percent_of_heat_carrying_phonons_scattering": 12, "tunnelling_percent_of_conductivity": 0}, "measured": ["Measured: thermal conductivity 1.17 W/(cm K) (hcp, 298 K).", "Measured: thermal conductivity 110 W/(m K) (in the basal plane, 273 K).", "Measured: thermal conductivity 134 W/(m K) (along c, 273 K).", "Measured: thermal conductivity 117 W/(m K) (hcp, 298 K).", "Measured: thermal conductivity 117 W/(m K) (hcp, 300 K)."], "structure": {"cell": {"a": 2.704, "c": 4.261}, "sites": [["Ru", "2c", "1/3", "2/3", 0.25]], "relaxed_in": "r²SCAN", "starting_structure": "a measured one from the Crystallography Open Database"}, "ground_state": {"method": "r²SCAN", "program": "dft", "energy_above_hull_meV_per_atom": 0, "magnetic_order": "none"}, "notes_on_the_results": {"notes": ["Its phonons live so long that scattering by electrons, which is left out, may well dominate. So the conductivity may be several times too high, and fall too fast with temperature.", "The conductivity would be 17% higher without four-phonon scattering, and 9% lower in the relaxation-time approximation.", "A separate calculation of its harmonic spectrum, by frozen waves, found no imaginary mode at its own wavevectors."]}, "run_times": {"this_property": ["Drawing of randomly displaced supercells: 1 s on 4 vCPUs (AMD EPYC).", "r²SCAN single point, 70 runs: from 9 s (18 atoms, 72 k-points) to 2.6 min (30 atoms, 120 k-points) on 16 vCPUs, summing to 45 min.", "r²SCAN single point, 10 runs: from 21 s (16 atoms, 81 k-points) to 2.0 min (20 atoms, 54 k-points) on 4 vCPUs, summing to 11 min.", "phono3py and FourPhonon, phonon Boltzmann transport with three-phonon scattering and randomly sampled four-phonon processes, after a fit of force constants to given forces (2 atoms, 10,625 three-phonon q-points): 4.4 min on 16 vCPUs (AMD EPYC).", "Together these used 14 vCPU-hours."]}}